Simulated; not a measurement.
{"subject": "a clean grain boundary", "material": "Ru (hcp)", "boundary": "Σ13 (52-70)[0001] symmetric tilt boundary", "method": "Plane-wave PAW DFT in our DFT code, at 0 K, without vibrations or spin–orbit coupling. The cell is a periodic bicrystal of 140 atoms, with two equivalent boundaries about 13 Å apart. r²SCAN relaxed its atoms (to 0.01 eV/Å, from a shaken start in place of the program's test for saddles) and its third vector, with the other two held at r²SCAN's bulk lattice. The boundary's energy is the bicrystal's excess over the perfect crystal, on the same k-points in the plane. The work of separation is the energy to part one boundary into two faces in the same repeat, so it has no plastic work and no larger reconstruction. The faces are as the cut leaves them, and may keep part of the boundary. r²SCAN relaxed the faces on a coarser mesh, and their energy is on the bicrystal's. The values in PBEsol and RPBE are single points on r²SCAN's structures, scaled evenly to each method's own bulk volume. The bicrystal's mesh has 48 k-points, a Gaussian smearing of 0.15 eV is extrapolated to none, and the smooth cutoff's middle is 450 eV in r²SCAN, 450 eV in PBEsol and 450 eV in RPBE. The search for lower electronic states was on for these energies.", "search": "Potentials only proposed the structures. 6,700 trials, many with annealing, varied the grains' slide and the boundary's number of atoms, in one coincidence cell alone. Most ran on the learned potential NEP89, and the learned potential PET-MAD ranked the best. The first two searches, which were independent, did not end on the same energy. r²SCAN relaxed 4 candidates, and this is the lowest that ended soundly, or the simplest within 0.003 J/m² plus 0.7% of it. The cut is the weakest that the potential found among 116 flat and wavy ones, with the two weakest compared in r²SCAN.", "lab_check": "This sort missed its lab check, of clean boundaries in metals. The median of three of our higher-energy boundaries stood for a polycrystal. The energies were measured hot, and ours are at 0 K. Works of separation are unchecked.", "our_tests": "These are of samples from all our crystals. Of 62 boundaries searched again, about three times as long and from other seeds, 4 fell by 3 to 5% in energy and no other by over 1%. In 30, grains 1.7 times as thick changed the energy by 1.3% on average (at most 6.5%), and the excess volume by 0.03 Å (10% of its mean). Relaxing 13 again, with no symmetry and the program's own tolerances and test for saddles, left 12 within 0.5%, while one grain of the other transformed. On six, VASP's r²SCAN was within 3% of our DFT code's in the work of separation, and in the energy within 4%, or 0.003 J/m² for a twin of 0.02.", "geometry": {"relation": "The upper grain is the lower one turned by 180° about the boundary's normal.", "disorientation_deg": 27.8, "lower_grain's_directions": {"x": "[0001]", "y": "[3-410]"}, "r²SCAN_lattice_constants_A": [2.704, 2.704, 4.262], "in_series": ["symmetric tilt about [0001], at 27.8° (the tilt angle, which is 0° on (11-20))"]}, "boundary_energy_J_m2": {"r²SCAN": 1.983, "PBEsol": 2.128, "RPBE": 1.816}, "work_of_separation_J_m2": {"r²SCAN": 5.01, "PBEsol": 5.47, "RPBE": 4.26}, "agreement": "The methods agree on the sign of the boundary's energy, and span 16% of r²SCAN's value. The methods agree on the sign of the work of separation, and span 24% of r²SCAN's value.", "r²SCAN_plain_faces": {"about": "r²SCAN relaxed the perfect crystal's slab, 14 Å thick or more and in its smallest repeat, at the flat cut on this plane that the potential found weakest. Where the grains' planes differ, it's the mean of their two slabs. The work to those faces is the work of that cleaving less the boundary's energy.", "work_of_cleaving_the_perfect_crystal_J_m2": 6.96, "work_of_separation_to_those_faces_J_m2": 4.97}, "r²SCAN_form": {"about": "A bond joins atoms within 3.24 Å. An atom is disturbed if its nearest shells, of twelve or more atoms, lie, as a root mean square, over a tenth of the shortest bond from their places in either grain. A hole's radius is the distance from its middle to the nearest nucleus. Counts are for one boundary.", "excess_volume_A3_per_A2": 0.31, "repeat_in_coincidence_cells": 1, "repeat's_area_A2": 72.0, "the_boundary's_plane_is": "no mirror or glide plane", "disturbed_atoms_per_nm2": 30.6, "net_bonds_missing_per_nm2": 13.9, "bonds_cut_in_separation_per_nm2": 47.2, "shortest_distances_A": {"bicrystal": {"Ru–Ru": 2.19}, "bulk": {"Ru–Ru": 2.64}}, "roomiest_hole's_radius_A": {"bicrystal": 2.2, "bulk": 1.89}}, "r²SCAN_sites": {"about": "The 12 most disturbed of the boundary's unlike sites, and then the bulk's.", "columns": ["element", "height_over_the_boundary_A", "in_each_repeat", "bonds", "shortest_bond_A", "mean_bond_A", "voronoi_volume_A3", "bader_charge_e"], "rows": [["Ru", -0.76, 1, 9, 2.19, 2.58, 14.0, -0.01], ["Ru", 0.26, 1, 11, 2.44, 2.72, 14.3, -0.02], ["Ru", 1.42, 1, 9, 2.19, 2.6, 14.5, 0.03], ["Ru", 0.35, 1, 12, 2.68, 2.77, 15.5, -0.02], ["Ru", 0.33, 1, 11, 2.56, 2.64, 13.4, -0.02], ["Ru", -0.85, 1, 11, 2.36, 2.67, 13.6, 0.0], ["Ru", -1.0, 1, 11, 2.6, 2.66, 13.9, -0.04], ["Ru", 0.58, 1, 11, 2.44, 2.77, 15.4, -0.02], ["Ru", -0.94, 1, 11, 2.58, 2.66, 14.0, -0.03], ["Ru", 0.37, 1, 12, 2.58, 2.71, 14.1, -0.04], ["Ru", 0.62, 1, 13, 2.62, 2.84, 15.8, -0.01], ["Ru", -1.41, 1, 13, 2.66, 2.87, 16.3, 0.01], ["Ru", "bulk", null, 12, 2.64, 2.67, 13.5, 0.0]]}, "r²SCAN_other_forms": [{"repeat_in_coincidence_cells": 1, "boundary_energy_J_m2": 2.058, "excess_volume_A3_per_A2": 0.31}, {"repeat_in_coincidence_cells": 1, "boundary_energy_J_m2": 2.153, "excess_volume_A3_per_A2": 0.31}], "r²SCAN_structure": {"about": "The relaxed bicrystal, in Cartesian Å. One boundary lies at z = 13.44, and the other at about 0.", "cell": [[4.262, 0.0, 0.0], [0.0, 16.887, 0.0], [0.0, 0.0, 26.874]], "atoms": ["Ru 3.20 16.68 0.26", "Ru 1.07 5.60 0.33", "Ru 3.20 7.22 0.35", "Ru 1.07 12.82 0.37", "Ru 3.20 14.26 0.58", "Ru 1.07 3.00 0.62", "Ru 1.07 10.14 1.42", "Ru 3.20 4.51 1.50", "Ru 3.20 11.72 1.63", "Ru 1.07 0.43 1.66", "Ru 3.20 1.93 1.88", "Ru 1.07 7.60 1.94", "Ru 1.07 14.73 2.26", "Ru 3.20 9.06 2.41", "Ru 3.20 16.21 2.78", "Ru 1.07 4.96 2.88", "Ru 1.07 12.13 3.10", "Ru 3.20 6.51 3.11", "Ru 3.20 13.63 3.40", "Ru 1.07 2.37 3.41", "Ru 1.07 9.51 3.96", "Ru 3.20 3.86 3.98", "Ru 3.20 11.04 4.24", "Ru 1.07 16.68 4.25", "Ru 3.20 1.29 4.57", "Ru 1.07 6.93 4.62", "Ru 1.07 14.10 4.90", "Ru 3.20 8.44 5.01", "Ru 3.20 15.60 5.37", "Ru 1.07 4.32 5.46", "Ru 1.07 11.49 5.73", "Ru 3.20 5.84 5.77", "Ru 3.20 13.02 6.04", "Ru 1.07 1.74 6.10", "Ru 1.07 8.87 6.51", "Ru 3.20 3.24 6.58", "Ru 3.20 10.39 6.86", "Ru 1.07 16.02 6.87", "Ru 3.20 0.65 7.22", "Ru 1.07 6.28 7.27", "Ru 1.07 13.44 7.54", "Ru 3.20 7.80 7.63", "Ru 3.20 14.94 8.01", "Ru 1.07 3.67 8.08", "Ru 1.07 10.83 8.36", "Ru 3.20 5.19 8.41", "Ru 3.20 12.35 8.64", "Ru 1.07 1.09 8.70", "Ru 1.07 8.23 9.14", "Ru 3.20 2.57 9.22", "Ru 1.07 15.40 9.51", "Ru 3.20 9.74 9.53", "Ru 3.20 0.01 9.83", "Ru 1.07 5.63 9.92", "Ru 1.07 12.83 10.10", "Ru 3.20 7.17 10.20", "Ru 3.20 14.29 10.64", "Ru 1.07 3.01 10.74", "Ru 3.20 4.49 11.03", "Ru 1.07 10.19 11.03", "Ru 3.20 11.72 11.20", "Ru 1.07 0.44 11.26", "Ru 1.07 7.66 11.74", "Ru 3.20 1.92 12.02", "Ru 1.07 14.71 12.23", "Ru 3.20 9.14 12.25", "Ru 3.20 16.18 12.43", "Ru 1.07 4.94 12.50", "Ru 1.07 12.29 12.58", "Ru 3.20 6.52 12.68", "Ru 1.07 0.21 13.69", "Ru 3.20 11.28 13.77", "Ru 1.07 9.66 13.79", "Ru 3.20 4.07 13.81", "Ru 1.07 2.63 14.02", "Ru 3.20 13.89 14.06", "Ru 3.20 6.75 14.85", "Ru 1.07 12.37 14.94", "Ru 1.07 5.17 15.07", "Ru 3.20 16.45 15.09", "Ru 1.07 14.96 15.32", "Ru 3.20 9.29 15.38", "Ru 3.20 2.16 15.70", "Ru 1.07 7.83 15.85", "Ru 1.07 0.67 16.22", "Ru 3.20 11.93 16.32", "Ru 3.20 4.76 16.54", "Ru 1.07 10.38 16.54", "Ru 1.07 3.26 16.84", "Ru 3.20 14.51 16.84", "Ru 3.20 7.38 17.39", "Ru 1.07 13.03 17.42", "Ru 1.07 5.85 17.67", "Ru 3.20 0.21 17.69", "Ru 1.07 15.60 18.01", "Ru 3.20 9.96 18.06", "Ru 3.20 2.79 18.34", "Ru 1.07 8.45 18.44", "Ru 1.07 1.29 18.81", "Ru 3.20 12.57 18.89", "Ru 3.20 5.40 19.17", "Ru 1.07 11.05 19.21", "Ru 1.07 3.87 19.48", "Ru 3.20 15.15 19.53", "Ru 3.20 8.02 19.94", "Ru 1.07 13.65 20.01", "Ru 1.07 6.50 20.30", "Ru 3.20 0.87 20.31", "Ru 1.07 16.24 20.65", "Ru 3.20 10.61 20.71", "Ru 3.20 3.45 20.97", "Ru 1.07 9.09 21.07", "Ru 1.07 1.95 21.45", "Ru 3.20 13.22 21.52", "Ru 3.20 6.06 21.80", "Ru 1.07 11.69 21.85", "Ru 1.07 4.53 22.08", "Ru 3.20 15.80 22.14", "Ru 3.20 8.66 22.58", "Ru 1.07 14.32 22.65", "Ru 3.20 1.49 22.95", "Ru 1.07 7.14 22.97", "Ru 1.07 16.87 23.27", "Ru 3.20 11.26 23.36", "Ru 3.20 4.05 23.54", "Ru 1.07 9.71 23.64", "Ru 1.07 2.59 24.08", "Ru 3.20 13.88 24.18", "Ru 1.07 12.40 24.47", "Ru 3.20 6.70 24.47", "Ru 1.07 5.16 24.64", "Ru 3.20 16.45 24.70", "Ru 3.20 9.22 25.18", "Ru 1.07 14.96 25.46", "Ru 3.20 2.18 25.67", "Ru 1.07 7.75 25.68", "Ru 1.07 0.71 25.87", "Ru 3.20 11.94 25.93", "Ru 3.20 4.60 26.02", "Ru 1.07 10.37 26.12"]}, "notes_on_the_results": {"doubts": ["In r²SCAN, PBEsol and RPBE the cleaved cell is spin-polarised."]}, "run_times": ["search for the boundary's low forms, on the learned potential NEP89 (in LAMMPS) and the learned potential PET-MAD, 4 runs: 535 to 1,946 s each on 16 vCPUs (AMD EPYC).", "r²SCAN relaxation of the bulk, in our DFT code (2 atoms): 21 s on 16 vCPUs (AMD EPYC).", "r²SCAN relaxation of one form of the boundary, with single points of it and of the perfect crystal, in our DFT code, 4 runs (140 to 154 atoms): 282 to 1,023 s each on 32 vCPUs (AMD EPYC, Intel Xeon).", "r²SCAN single points of the bicrystal and the perfect crystal, in our DFT code (140 atoms): 2,368 s on 32 vCPUs (AMD EPYC).", "search for the weakest cut, on the learned potential PET-MAD (140 atoms): 169 s on 16 vCPUs (AMD EPYC).", "r²SCAN relaxation and single point of the cleaved cell, in our DFT code, 2 runs (140 atoms): 7,796 to 26,873 s each on 32 vCPUs (AMD EPYC, Intel Xeon).", "PBEsol relaxation of the bulk, in our DFT code (2 atoms): 17 s on 16 vCPUs (AMD EPYC).", "PBEsol single points of the bicrystal and the perfect crystal, in our DFT code (140 atoms): 2,016 s on 32 vCPUs (Intel Xeon).", "PBEsol single point of the cleaved cell, in our DFT code (140 atoms): 99 s on one H100.", "RPBE relaxation of the bulk, in our DFT code (2 atoms): 17 s on 16 vCPUs (AMD EPYC).", "RPBE single points of the bicrystal and the perfect crystal, in our DFT code (140 atoms): 1,587 s on 32 vCPUs (Intel Xeon).", "RPBE single point of the cleaved cell, in our DFT code (140 atoms): 8,679 s on 32 vCPUs (AMD EPYC 9755).", "r²SCAN single points of the bicrystal and the perfect crystal, in our DFT code, 2 runs (148 to 154 atoms): 111 to 116 s each on one H100.", "search for the perfect crystal's weakest flat cut, on the learned potential PET-MAD (76 atoms): 33 s on 8 vCPUs (AMD EPYC).", "r²SCAN relaxation and single point of the cleaved cell, in our DFT code (76 atoms): 305 s on one H100."]}